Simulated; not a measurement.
{"formula": "La4CoCd", "space_group": "F-43m", "property": "electric field gradients and quadrupole couplings", "method": {"name": "r²SCAN", "program": "dft", "known_error": "In our tests on 74 crystals, 83 quadrupole couplings of various elements lay typically 10% from the measured ones, and within 25% four times in five, though small ones can be far off."}, "notes": ["The gradients are for atoms at rest. Vzz is the tensor's principal value of largest size. A coupling is the size of eQVzz/h, for the isotope's tabulated quadrupole moment Q (Stone, IAEA, INDC(NDS)-0833, 2021). A site's number counts its element's sites in the structure's order.", "At La1, La2, La3 and Cd, a coarser mesh of k-points may change the gradient by up to a quarter, or by 0.04 × 10²¹ V/m² where it is small.", "The remaining notes are on the crystal's structure and ground state.", "r²SCAN puts the magnetic metals Cr, Fe and Co too low in energy beside many of their compounds, so one that has been made can seem unstable, most of all where that element is among its competing phases."], "structure": {"cell": {"a": 14.067}, "sites": [["La", "16e", 0.0953, 0.0953, 0.0953], ["La", "24f", 0.3087, 0, 0], ["La", "24g", 0.5606, 0.25, 0.25], ["Co", "16e", 0.8896, 0.8896, 0.8896], ["Cd", "16e", 0.3276, 0.3276, 0.3276]], "relaxed_in": "r²SCAN", "starting_structure": "a calculated one from the Materials Project"}, "values": {"sites": {"La1": {"Vzz_1e21_V_per_m2": -10.9, "asymmetry": 0.0, "isotope": "139La", "quadrupole_coupling_size_MHz": 54.3, "highest_NQR_line_MHz": 11.6}, "La2": {"Vzz_1e21_V_per_m2": -4.99, "asymmetry": 0.15, "isotope": "139La", "quadrupole_coupling_size_MHz": 24.9, "highest_NQR_line_MHz": 5.32}, "La3": {"Vzz_1e21_V_per_m2": 4.98, "asymmetry": 0.59, "isotope": "139La", "quadrupole_coupling_size_MHz": 24.8, "highest_NQR_line_MHz": 5.12}, "Co": {"Vzz_1e21_V_per_m2": 4.79, "asymmetry": 0.0, "Vzz_axis": "along ⟨111⟩", "isotope": "59Co", "quadrupole_coupling_size_MHz": 48.6, "highest_NQR_line_MHz": 10.4}, "Cd": {"Vzz_1e21_V_per_m2": 0.05, "asymmetry": 0.0}}}, "ground_state": {"method": "r²SCAN", "program": "dft", "energy_above_hull_meV_per_atom": 5, "magnetic_order": "none"}, "notes_on_the_results": {"notes": ["Among the atoms of Co, Vzz lies along 4 different directions.", "By Löwdin's projections, Co's d orbitals hold 7.96 electrons, and dxy + dx²−y² − (dxz + dyz)/2 − dz² is −0.03, with z along the axis of Vzz. These counts move charge from anions to cations, so they compare only between sites with like neighbours, and to about 0.03 electron. A positive imbalance makes Vzz more positive, but uneven p orbitals, which aren't counted, often outweigh it."]}, "run_times": {"this_property": ["r²SCAN single point with electric field gradients (24 atoms, 7×7×7 k-mesh): 42 s on 16 vCPUs (AMD EPYC).", "r²SCAN single point with electric field gradients (24 atoms, 5×5×5 k-mesh): 82 s on 4 vCPUs (AMD EPYC).", "r²SCAN single point (24 atoms, 5×5×5 k-mesh): 1.8 min on 4 vCPUs (AMD EPYC).", "Together these used 24 vCPU-minutes."]}}